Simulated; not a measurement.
{"formula": "Ba2BiFeO5", "space_group": "Cmc2_1", "property": "magnetic ordering temperature, exchange couplings and magnons", "method": {"name": "r²SCAN linear response, with a classical Monte Carlo", "program": "The DFT code and UppASD 6.0.2"}, "notes": ["The spins are turned slightly, with all the electrons free to relax, and the energy is mapped on E = −Σ J e·e over pairs of unit vectors, so a positive J favours parallel spins.", "The magnons are from linear spin-wave theory without anisotropy.", "The response leaves out the U with which the crystal was relaxed.", "The Curie–Weiss temperature is much rougher than an ordering temperature, and can have the wrong sign where couplings compete.", "A coupling's neighbours are the number of such pairs that an atom of its first site has, on average.", "With the same couplings, quantum spins S would have mean-field and Curie–Weiss temperatures (S + 1)/S times as large as these classical ones.", "An element's sites are numbered as they come in the structure.", "The values leave out spin–orbit coupling.", "The remaining notes are on the crystal's structure and ground state.", "In our tests on oxides, the gap in r²SCAN with a U missed measured ones by 0.5 eV on average, and was about as often too wide as too narrow.", "r²SCAN+U can choose the wrong magnetic order, or give one to a crystal that really has none."], "caution": "Some of these results are doubtful; see the notes after them.", "values": {"neel_temperature_K": null, "mean_field_temperature_K": 502, "curie_weiss_temperature_K": -499, "model_keeps_the_order": true, "magnon_bandwidth_meV": 54, "fastest_magnon_speed_km_per_s": 29, "slowest_magnon_speed_km_per_s": 0.26, "mean_spins_with_what_they_induce_μB": {"Fe": 4.86}, "chief_couplings": [{"pair": "Fe–Fe", "distance_Å": 3.57, "neighbours": 2, "spins": "opposed", "J_meV": -64.2}, {"pair": "Fe–Fe", "distance_Å": 6.15, "neighbours": 2, "spins": "opposed", "J_meV": -0.48}, {"pair": "Fe–Fe", "distance_Å": 7.15, "neighbours": 2, "spins": "parallel", "J_meV": 0.29}, {"pair": "Fe–Fe", "distance_Å": 7.5, "neighbours": 4, "spins": "half opposed", "J_meV": -0.05}]}, "structure": {"cell": {"a": 3.574, "b": 14.567, "c": 12.075}, "sites": [["Ba", "4a", 0, 0.0902, 0], ["Ba", "4a", 0, 0.154, 0.3221], ["Bi", "4a", 0, 0.1973, 0.6031], ["Fe", "4a", 0, 0.4603, 0.2429], ["O", "4a", 0, 0.0099, 0.6876], ["O", "4a", 0, 0.2691, 0.9793], ["O", "4a", 0, 0.3303, 0.2367], ["O", "4a", 0, 0.3342, 0.6517], ["O", "4a", 0, 0.4907, 0.884]], "relaxed_in": "r²SCAN+U (U = 2.5 eV on Fe)", "starting_structure": "a calculated one from the Alexandria database"}, "ground_state": {"method": "r²SCAN+U", "program": "dft", "energy_above_hull_meV_per_atom": 80, "magnetic_order": "antiferromagnetic"}, "notes_on_the_results": {"notes": ["In this calculation it is an insulator. The moments on O3 (0.24 μB) and O5 (0.29 μB) count as induced, and not as spins. Induced moments are by Hirshfeld's partitioning.", "All of one atom's couplings add up to: Fe +130 meV. In such a sum each counts as positive where it favours this order. The model fades them out between 7 and 14 Å, and each sum is of the faded ones, though the chief couplings are given whole. In the model, parallel spins lie 129 meV per spin above this order, with the structure held.", "This order isn't quite stable in the model, but cooling it in UppASD finds nothing that is lower by a thousandth of its energy.", "In a classical Monte Carlo (UppASD) it orders at 48 K, against 502 K in mean field. Its couplings of over a twentieth of the strongest join the spins only into chains. The Monte Carlo's figure then rests on what little holds the order together, and on the shape of the sample that was simulated, so it isn't given as a value. Whether and where the real crystal orders would also depend on quantum fluctuations and on the anisotropy, which is left out.", "The response is on a k-mesh of 32 points, with a smearing of 0.05 eV.", "For Cr, Mn, Fe and Ni, r²SCAN's couplings are usually too strong (judging by Alaei et al., arXiv:2504.15764). Classical spins order too low, which partly hides that in the temperature."]}, "run_times": {"this_property": ["r²SCAN single point (36 atoms, 36 k-points, spin-polarised, light settings): 25 s on 16 vCPUs (AMD EPYC).", "r²SCAN single point with exchange couplings (36 atoms, 32 k-points, spin-polarised): 5.1 min on 16 vCPUs (Intel Xeon).", "UppASD, classical Heisenberg Monte Carlo temperature scan with the model's ground state and spin waves (4 spins and 124 couplings per cell, supercells of some thousands of spins): 2.1 min on 2 vCPUs (AMD EPYC).", "Together these used 93 vCPU-minutes."]}}